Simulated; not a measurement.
{"material": "amorphous SiO₂/largely crystalline HfO₂ with an oxide layer of 75% P and 25% Sr", "family": "dipole layers between amorphous silica and largely crystalline hafnia", "design": {"dopant": "Sr", "codopant": "P", "share": 75}, "added_cations_1e14_per_cm2": {"P": 5.44, "Sr": 1.81}, "method": "Learned potentials made this structure. NEP89 quenched the two films, and PET-MAD relaxed them, and then, with every mass set to 25 u, melted the middle of the stack at 5000 K, held it at 3200 K for 4.5 ps, cooled it to 1400 K in 9 ps and then to 100 K, and relaxed it. r²SCAN at 500 eV (PAW, Γ point, dipole correction) then relaxed it for up to 12 steps, towards 0.12 eV/Å. Atoms tagged 0 stayed where the potentials put them, and those tagged 2 moved as one body. The undoped stacks' and crystalline oxides' values were calculated beforehand in the DFT code, with the same PAW files. A threshold shift is the vacuum step of a blank, which is the same stack with a layer of HfO₂, less this stack's. In trials with P alone, no chain of bonds joined the silica to the hafnia in 3 of 16 cells. The shift of such a cell is that of two separate faces with the oxide between them, and not of a bonded gate stack.", "check_against_measurements": "This method missed its check: for six elements, differences between mean shifts were 0.32 V off, where 0.25 was allowed and predicting no change gives 0.44. That supports a large change's direction, and not its size. The other quantities are unchecked. No measured shift was compared for P. Measured with Sr alone, in other stacks: the most negative of five caps of unknown dose (Kirsch et al., Applied Physics Letters, 2008), whose shifts were 0.25 to 0.6 V in size (Sivasubramani et al., VLSI Symposium 2007).", "limits": "There is no silicon channel, gate metal or fixed charge, and the layer was put at the interface by hand. The potentials have no explicit long-range electrostatics. PET-MAD's energies favour large dipoles more than r²SCAN's do, so it probably exaggerates differences between layers. The slab's free faces can set its gap. The melt's height is fixed by an assumed volume for each oxide, which the added thickness mostly repeats.", "note": "This is one small glass. Its step scatters from glass to glass by 0.6 to 1.2 V, depending on the layer, so only the mean of many is a prediction. A state's shares are as the DFT code divides it among the atoms, and another division would give other shares.", "zero_of_the_shifts": "The blank only adds HfO₂ to HfO₂, which should shift nothing, yet its vacuum step lies 0.26 ± 0.05 V from that of the stack with no layer, for an unknown cause. So the zero of these shifts is unsure by about that much, and those from the blank were mostly more negative than the measured ones.", "threshold_shift_of_all_cells_V": {"mean": -0.526, "standard_error": 0.096, "cells": 126, "mean_from_the_stack_with_no_layer": -0.262}, "r2SCAN": {"vacuum_step_hafnia_less_silica_eV": -0.471, "slab_gap_eV": 3.948, "highest_filled_state_shares": {"O": 0.96, "Si": 0.0, "Hf": 0.04, "Sr": 0.0, "P": 0.0}, "lowest_empty_state_shares": {"O": 0.36, "Si": 0.0, "Hf": 0.63, "Sr": 0.0, "P": 0.01}, "threshold_shift_V": -0.296, "largest_force_left_eV_per_angstrom": 0.095, "dopants": {"P": {"effective_coordination_number": 3.84, "oxygen_bond_angstrom": 1.536, "share_of_its_oxygens_on_Si": 0.04, "share_of_its_oxygens_on_Hf": 0.7}, "Sr": {"effective_coordination_number": 6.07, "oxygen_bond_angstrom": 2.572, "share_of_its_oxygens_on_Si": 0.21, "share_of_its_oxygens_on_Hf": 0.43}}, "Si_O_Si_bridges": 47, "oxygens_on_one_Si": 2, "O_O_bonds": 0}, "structure_from_the_learned_potentials": {"cell_angstrom": [10.5, 10.5, 30.0], "elements": "O Si Si O O Si Si O O Si O O O O O O Si Si O O O O O Si O O O O O Si O O Si Si Si O O O O O Si O Si O O Si O Si O O O O O O Si Si Si O Si O Si O O O O O Si Si Si O O O O O Hf O O O O O Hf O Hf O Hf O O O O Hf O O O O O Hf O Hf Hf O Hf O O Hf Hf O O O O Hf O O Hf O O Hf Hf O Hf Hf O Hf Hf O O O Hf O O O O Hf O Hf O O Hf Hf O O O O O O O O Sr O O P O O O O P O O P O O O O O Sr P O P O P", "tags": "1000100101101101111100110000111110100111001011001001100111001011001001112222122121212212112222211222212112121122122112121111112121122112221111111111111111111111111111111", "positions_angstrom": [[1.228, 3.748, 10.643], [0.858, 0.258, 6.544], [0.683, 7.931, 6.196], [0.767, 7.976, 7.826], [7.442, 2.787, 12.908], [5.648, 7.048, 6.451], [1.409, 3.101, 6.609], [4.105, 7.028, 12.239], [6.904, 7.275, 5.398], [3.283, 1.63, 12.054], [0.067, 9.749, 12.048], [8.52, 2.298, 8.072], [4.841, 1.793, 12.592], [5.701, 2.798, 14.929], [2.857, 6.079, 7.916], [2.62, 0.148, 12.255], [2.515, 6.659, 12.09], [6.163, 2.002, 13.623], [9.131, 7.589, 11.276], [1.897, 9.098, 10.206], [10.346, 3.455, 6.351], [1.143, 9.414, 5.662], [2.328, 2.769, 12.838], [9.368, 9.19, 11.084], [4.306, 6.373, 5.795], [8.108, 4.556, 6.85], [7.948, 8.412, 7.483], [8.141, 2.042, 5.598], [8.026, 10.029, 11.453], [7.628, 2.534, 9.448], [8.316, 5.107, 11.796], [2.221, 6.412, 10.508], [5.169, 7.678, 11.167], [8.178, 8.204, 5.862], [6.601, 10.241, 10.708], [1.36, 10.481, 8.067], [1.685, 6.778, 5.668], [3.115, 1.978, 10.444], [6.598, 9.237, 9.46], [1.798, 8.025, 12.638], [8.206, 0.493, 6.152], [6.148, 6.028, 7.599], [8.643, 3.546, 12.078], [6.993, 0.261, 7.247], [1.851, 5.314, 12.79], [1.65, 9.437, 11.793], [1.627, 2.932, 8.196], [8.802, 3.104, 6.675], [9.911, 9.421, 9.568], [5.395, 8.51, 7.18], [6.852, 3.969, 9.101], [8.7, 2.784, 10.641], [4.574, 7.068, 9.74], [9.749, 0.4, 6.666], [2.838, 5.842, 6.322], [2.401, 3.225, 9.635], [8.062, 6.416, 10.881], [6.615, 6.993, 11.315], [6.639, 9.308, 7.915], [1.596, 1.596, 5.976], [1.214, 3.869, 12.256], [2.412, 4.269, 6.036], [5.364, 9.347, 11.443], [6.657, 1.28, 10.038], [9.667, 7.594, 5.673], [8.064, 9.692, 5.157], [3.37, 6.003, 9.427], [0.899, 9.18, 8.917], [7.376, 5.182, 8.167], [8.203, 6.075, 9.278], [10.178, 3.552, 12.726], [3.57, 4.378, 9.588], [4.577, 6.568, 23.031], [4.247, 8.317, 24.842], [3.098, 10.068, 24.416], [7.056, 4.818, 24.796], [8.418, 0.977, 20.59], [9.5, 8.321, 24.84], [7.098, 10.071, 22.837], [0.99, 6.545, 18.277], [0.434, 1.318, 23.31], [2.448, 1.512, 19.676], [5.691, 4.817, 23.318], [8.246, 8.635, 19.846], [3.101, 3.067, 24.414], [1.803, 4.823, 24.792], [4.779, 3.283, 19.861], [7.104, 6.562, 22.835], [5.954, 9.287, 18.724], [4.524, 1.368, 19.084], [4.574, 3.068, 23.023], [4.573, 10.07, 23.032], [9.826, 6.571, 23.027], [1.802, 1.318, 24.782], [9.499, 4.823, 24.843], [7.424, 8.183, 17.734], [10.019, 2.306, 19.141], [8.354, 6.568, 24.42], [5.689, 1.32, 23.321], [9.497, 1.314, 24.838], [8.353, 3.069, 24.425], [4.553, 2.417, 17.368], [1.849, 3.072, 22.83], [1.449, 2.57, 18.404], [3.893, 8.573, 18.607], [7.104, 3.068, 22.838], [6.533, 1.489, 18.842], [9.825, 3.072, 23.034], [0.396, 1.177, 21.189], [9.0, 4.619, 18.913], [9.819, 10.068, 23.021], [7.058, 8.318, 24.788], [6.804, 2.974, 20.541], [1.849, 10.065, 22.829], [1.853, 6.567, 22.83], [6.764, 10.004, 20.499], [7.461, 6.787, 20.796], [4.243, 1.322, 24.842], [1.894, 10.094, 20.636], [3.101, 6.567, 24.418], [3.867, 6.781, 19.466], [5.01, 5.247, 19.239], [6.464, 2.736, 16.909], [4.57, 7.556, 16.842], [8.566, 3.964, 20.679], [1.769, 1.555, 16.81], [0.44, 4.822, 23.315], [3.642, 10.46, 17.482], [1.806, 8.32, 24.787], [7.687, 1.293, 16.237], [0.56, 8.564, 21.141], [8.352, 10.067, 24.418], [7.055, 1.322, 24.797], [10.395, 8.108, 19.235], [6.102, 8.267, 21.247], [4.246, 4.814, 24.837], [0.438, 8.322, 23.312], [5.687, 8.319, 23.318], [9.332, 6.364, 19.908], [5.788, 1.224, 21.178], [6.133, 5.041, 21.023], [6.601, 6.607, 18.99], [3.913, 9.969, 20.161], [10.398, 10.37, 19.28], [6.685, 6.664, 16.048], [9.365, 8.506, 17.514], [3.393, 3.522, 15.246], [8.572, 6.035, 17.364], [7.148, 3.894, 18.551], [2.708, 0.323, 16.241], [2.454, 4.396, 18.341], [7.647, 4.253, 15.877], [1.779, 5.42, 16.117], [1.825, 9.642, 15.968], [8.051, 5.7, 15.943], [7.019, 9.395, 16.107], [0.187, 4.235, 17.726], [7.656, 0.052, 15.301], [4.527, 5.849, 14.867], [8.907, 6.297, 14.889], [3.428, 0.966, 15.105], [6.694, 0.495, 14.095], [5.062, 5.087, 17.162], [10.482, 8.331, 15.198], [9.84, 1.052, 20.07], [1.907, 8.853, 19.01], [1.4, 5.289, 17.55], [8.994, 10.163, 14.766], [5.083, 6.287, 16.16]]}, "structure_after_r2SCAN": {"cell_angstrom": [10.5, 10.5, 30.0], "elements": "O Si Si O O Si Si O O Si O O O O O O Si Si O O O O O Si O O O O O Si O O Si Si Si O O O O O Si O Si O O Si O Si O O O O O O Si Si Si O Si O Si O O O O O Si Si Si O O O O O Hf O O O O O Hf O Hf O Hf O O O O Hf O O O O O Hf O Hf Hf O Hf O O Hf Hf O O O O Hf O O Hf O O Hf Hf O Hf Hf O Hf Hf O O O Hf O O O O Hf O Hf O O Hf Hf O O O O O O O O Sr O O P O O O O P O O P O O O O O Sr P O P O P", "tags": "1000100101101101111100110000111110100111001011001001100111001011001001112222122121212212112222211222212112121122122112121111112121122112221111111111111111111111111111111", "positions_angstrom": [[1.12, 3.861, 10.574], [0.858, 0.258, 6.544], [0.683, 7.931, 6.196], [0.767, 7.976, 7.826], [7.304, 2.998, 12.785], [5.648, 7.048, 6.451], [1.409, 3.101, 6.609], [4.08, 7.079, 12.155], [6.904, 7.275, 5.398], [3.15, 1.707, 12.024], [0.037, 9.777, 12.052], [8.52, 2.298, 8.072], [4.718, 1.987, 12.395], [5.455, 3.16, 14.675], [2.857, 6.079, 7.916], [2.574, 0.195, 12.242], [2.488, 6.719, 12.068], [5.968, 2.288, 13.445], [9.124, 7.647, 11.222], [1.881, 9.121, 10.211], [10.346, 3.455, 6.351], [1.143, 9.414, 5.662], [2.173, 2.836, 12.759], [9.353, 9.245, 11.054], [4.306, 6.373, 5.795], [8.108, 4.556, 6.85], [7.948, 8.412, 7.483], [8.141, 2.042, 5.598], [8.013, 10.072, 11.435], [7.626, 2.542, 9.443], [8.297, 5.191, 11.71], [2.176, 6.48, 10.483], [5.145, 7.736, 11.108], [8.178, 8.204, 5.862], [6.587, 10.277, 10.698], [1.36, 10.481, 8.067], [1.685, 6.778, 5.668], [2.951, 1.996, 10.412], [6.622, 9.26, 9.456], [1.786, 8.078, 12.634], [8.206, 0.493, 6.152], [6.148, 6.028, 7.599], [8.583, 3.642, 12.016], [6.993, 0.261, 7.247], [1.821, 5.363, 12.744], [1.624, 9.478, 11.79], [1.627, 2.932, 8.196], [8.802, 3.104, 6.675], [9.911, 9.475, 9.547], [5.395, 8.51, 7.18], [6.852, 3.969, 9.101], [8.701, 2.811, 10.623], [4.544, 7.116, 9.688], [9.749, 0.4, 6.666], [2.838, 5.842, 6.322], [2.328, 3.283, 9.635], [8.046, 6.496, 10.82], [6.595, 7.063, 11.243], [6.639, 9.308, 7.915], [1.596, 1.596, 5.976], [1.109, 3.958, 12.186], [2.412, 4.269, 6.036], [5.331, 9.402, 11.397], [6.64, 1.305, 10.024], [9.667, 7.594, 5.673], [8.064, 9.692, 5.157], [3.338, 6.038, 9.435], [0.899, 9.18, 8.917], [7.376, 5.182, 8.167], [8.202, 6.115, 9.23], [10.093, 3.657, 12.701], [3.522, 4.415, 9.64], [4.232, 7.049, 22.718], [3.902, 8.799, 24.529], [2.753, 10.549, 24.103], [6.711, 5.299, 24.482], [8.103, 1.503, 20.256], [9.155, 8.802, 24.526], [6.753, 10.552, 22.523], [0.68, 6.985, 17.949], [0.09, 1.799, 22.996], [2.091, 2.013, 19.275], [5.346, 5.298, 23.004], [7.943, 9.097, 19.574], [2.756, 3.549, 24.1], [1.458, 5.304, 24.479], [4.471, 3.749, 19.569], [6.759, 7.043, 22.521], [5.634, 9.742, 18.481], [4.208, 1.844, 18.799], [4.229, 3.549, 22.71], [4.228, 10.552, 22.718], [9.48, 7.053, 22.713], [1.457, 1.799, 24.469], [9.154, 5.304, 24.529], [7.129, 8.617, 17.501], [9.704, 2.81, 18.799], [8.009, 7.05, 24.106], [5.344, 1.801, 23.008], [9.152, 1.795, 24.524], [8.008, 3.55, 24.111], [4.257, 2.888, 17.075], [1.504, 3.553, 22.516], [1.116, 3.016, 17.971], [3.578, 9.035, 18.351], [6.76, 3.55, 22.525], [6.212, 1.956, 18.5], [9.48, 3.553, 22.721], [0.069, 1.691, 20.87], [8.699, 5.091, 18.598], [9.474, 10.549, 22.708], [6.713, 8.799, 24.475], [6.506, 3.458, 20.248], [1.504, 10.546, 22.516], [1.508, 7.049, 22.516], [6.487, 10.455, 20.234], [7.152, 7.233, 20.518], [3.898, 1.804, 24.528], [1.541, 10.59, 20.316], [2.756, 7.048, 24.104], [3.527, 7.235, 19.19], [4.68, 5.713, 18.963], [6.19, 3.147, 16.667], [4.258, 8.02, 16.58], [8.258, 4.483, 20.382], [1.518, 1.984, 16.4], [0.095, 5.303, 23.002], [3.348, 10.9, 17.197], [1.461, 8.801, 24.473], [7.464, 1.716, 15.989], [0.222, 9.058, 20.838], [8.007, 10.549, 24.105], [6.71, 1.804, 24.484], [10.099, 8.554, 18.949], [5.791, 8.722, 20.945], [3.9, 5.295, 24.523], [0.094, 8.803, 22.998], [5.342, 8.8, 23.004], [9.024, 6.834, 19.59], [5.483, 1.688, 20.847], [5.803, 5.513, 20.741], [6.285, 7.05, 18.721], [3.536, 10.463, 19.876], [10.069, 10.87, 18.964], [6.346, 7.107, 15.732], [9.065, 8.949, 17.253], [3.165, 3.947, 15.03], [8.229, 6.514, 17.067], [6.85, 4.36, 18.274], [2.482, 0.738, 15.909], [2.139, 4.828, 17.886], [7.348, 4.7, 15.61], [1.401, 5.947, 15.732], [1.608, 10.059, 15.605], [7.716, 6.157, 15.646], [6.752, 9.818, 15.91], [-0.147, 4.701, 17.339], [7.448, 0.436, 15.113], [4.149, 6.29, 14.639], [8.568, 6.75, 14.591], [3.279, 1.345, 14.806], [6.476, 0.788, 13.904], [4.765, 5.551, 16.9], [10.26, 8.664, 14.995], [9.528, 1.565, 19.74], [1.575, 9.319, 18.701], [1.059, 5.755, 17.166], [8.785, 10.53, 14.601], [4.758, 6.748, 15.9]]}, "run_times": ["melt and quench of 2 cells with the learned potential PET-MAD, 64 runs (169 atoms): 3,320 to 8,867 s each on 4 vCPUs (AMD EPYC).", "r²SCAN relaxation, 127 runs (169 atoms): 142 to 1,340 s each on 16 vCPUs (AMD EPYC, Intel Xeon).", "HSE06 single point, 4 runs (169 atoms): 420 to 1,516 s each on 16 vCPUs (AMD EPYC, Intel Xeon)."]}